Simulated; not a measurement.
{"material": "amorphous Ti₈₀Zr₂₀ oxide", "nominal_atomic_percent": {"O": 66.67, "Ti": 26.67, "Zr": 6.67}, "how_its_cells_were_made": "The learned potential PET-MAD-S 1.6 cooled 6 melts of about 102 atoms (starting temperature 2900 to 3400 K) at 63 to 74 K/ps, with its pressure corrected to DFT's, to 45% of their starting temperature, and then to 300 K in a few ps. VASP, in r²SCAN+rVV10 without spin, then relaxed each glass's atoms and volume at 0 K. Springs kept the hot anions from pairing. So fast a quench leaves more disorder than a real glass has, and the composition may really crystallise or unmix.", "cell": "Number 2 of 5. One cell's values scatter about the glass's.", "atoms_in_the_cell": {"O": 66, "Ti": 27, "Zr": 6}, "structure": {"method": "A learned potential's quench, last relaxed in r²SCAN+rVV10 by our DFT code.", "cubic_cell_side_angstrom": 10.434, "positions_angstrom": {"O": [[6.33, 8.73, 5.81], [5.19, 6.05, 4.44], [0.03, 4.34, 3.28], [0.23, 2.15, 7.58], [3.0, 7.71, 2.56], [4.05, 3.38, 7.84], [5.05, 9.29, 9.38], [4.03, 5.64, 6.74], [3.2, 2.39, 1.6], [0.74, 4.97, 8.81], [2.28, 0.03, 4.8], [2.29, 10.2, 8.19], [8.91, 9.27, 2.93], [8.59, 4.88, 8.25], [6.32, 3.59, 5.52], [7.32, 6.46, 5.6], [7.56, 6.64, 2.4], [5.1, 7.57, 1.27], [10.41, 8.84, 0.61], [1.27, 8.71, 6.15], [1.43, 1.09, 10.31], [5.11, 0.82, 7.02], [8.95, 8.72, 5.81], [1.01, 8.05, 8.72], [2.47, 10.32, 2.22], [3.97, 4.48, 10.35], [7.03, 0.9, 8.99], [8.04, 1.74, 6.78], [6.56, 5.74, 10.13], [3.72, 6.84, 9.42], [6.2, 6.56, 7.73], [8.93, 7.54, 8.5], [10.13, 0.98, 1.99], [10.1, 10.14, 7.79], [1.5, 6.79, 0.75], [2.57, 4.97, 2.41], [8.81, 3.3, 1.37], [4.61, 1.58, 9.89], [9.07, 2.8, 9.36], [7.45, 0.77, 1.31], [2.54, 9.25, 0.05], [9.01, 5.63, 0.54], [6.4, 3.66, 8.64], [7.99, 1.72, 3.92], [7.53, 4.22, 3.35], [10.29, 0.7, 5.06], [7.45, 8.87, 0.35], [1.36, 4.33, 6.3], [4.7, 0.39, 4.31], [9.53, 0.42, 9.99], [1.69, 2.11, 3.6], [6.54, 3.2, 0.61], [9.36, 4.01, 5.78], [2.74, 2.02, 6.14], [0.85, 8.85, 3.36], [4.15, 8.41, 7.1], [6.39, 8.81, 3.25], [9.96, 6.38, 6.51], [1.68, 6.41, 4.71], [3.83, 3.6, 4.59], [9.43, 6.43, 3.85], [3.98, 8.39, 4.75], [0.87, 3.47, 0.72], [4.86, 0.02, 1.3], [5.56, 2.58, 2.85], [5.05, 4.94, 2.12]], "Ti": [[10.15, 2.12, 0.46], [4.8, 3.36, 1.2], [8.83, 1.19, 8.28], [1.6, 8.56, 1.62], [10.13, 8.25, 7.03], [7.79, 4.17, 10.04], [3.11, 0.78, 0.69], [7.36, 2.33, 2.34], [2.12, 8.14, 4.61], [10.3, 3.96, 7.55], [6.17, 10.32, 10.35], [0.78, 9.88, 9.46], [8.87, 9.91, 1.34], [7.95, 2.86, 5.33], [3.15, 3.99, 6.31], [3.34, 1.67, 4.44], [5.38, 6.96, 6.01], [4.91, 9.78, 5.96], [8.87, 5.15, 2.47], [0.69, 0.4, 3.58], [1.57, 3.58, 2.38], [5.58, 4.36, 3.95], [3.47, 8.58, 8.79], [8.04, 6.37, 7.35], [6.8, 7.15, 0.86], [0.14, 5.43, 4.94], [5.41, 2.05, 8.34]], "Zr": [[3.53, 6.18, 1.09], [0.07, 6.54, 9.76], [4.59, 9.12, 2.81], [4.9, 5.18, 8.63], [1.3, 0.56, 6.58], [7.91, 7.98, 4.23]]}}, "density": {"method": "The volume that VASP's r²SCAN+rVV10 gave after the learned potential's quench.", "known_error": "It was 4% from the measured density (root mean square) in 45 oxide glasses and dense films.", "g_per_cm3": 4.23}, "thermal_conductivity": {"method": "Calculated by the harmonic theory of Allen and Feldman, in r²SCAN+rVV10 without spin, by our plane-wave PAW DFT code. That relaxed the cell's atoms again at its volume, to 0.003 eV/Å, and found its force constants by perturbation theory, at 500 eV and Γ. They were interpolated to 4×4×4 wavevectors, with the long-ranged forces of the Born charges. A mode's diffusivity sums its couplings to the others by the heat flux, and we gave that sum's delta function a Gaussian's standard deviation of 1.2 meV, which is four spacings of the lower half of the modes. The modes have Bose–Einstein statistics, and the structure is frozen at every temperature. Anharmonicity, the long free paths of sound waves, any electrons' heat and a film's interfaces are left out.", "known_error": "It usually reads low, and it failed its check on films. For about 55 bulk oxide glasses at room temperature, it gave a median 0.8 of the measured value, and 0.65 to 1.1 for eight in ten. About a quarter of those were measured as diffusivities, which we multiplied by our own heat capacities. For 19 oxide and nitride films the median was 0.8 too, but that range was 0.5 to 1.6, and it predicted the changes between one laboratory's films no better than assuming none. In–Zn and In–Ga–Zn oxides read 0.45 to 0.75, and no oxide of Hf or Zr could be checked. Other temperatures are nearly unchecked, and the cold values can be much lower still, as Si₃N₄'s was at 100 K.", "at_300_k_w_per_m_k": 1.12, "along_x_y_and_z_at_300_k_w_per_m_k": [1.09, 1.1, 1.17], "by_temperature_w_per_m_k": {"100 K": 0.485, "150 K": 0.722, "200 K": 0.901, "250 K": 1.03, "300 K": 1.12, "400 K": 1.24, "500 K": 1.31, "600 K": 1.35}}, "dielectric_response": {"method": "Perturbation theory in r²SCAN+rVV10 by our DFT code, on a shifted 2×2×2 mesh, with the ions' part from the harmonic modes at Γ. One soft mode can dominate that part in a cell.", "known_error": "These weren't themselves checked against measurements. In 356 oxide cells both constants were a median 2% above those of a method in VASP, whose static constant erred by about 25% against measured oxides. That one was 1.6 to 1.8 times too high for five of nine films with much La or Zr, and only 0.4 to 0.6 of the four highest measured constants, those of Nb₂O₅, SrTa₂O₆, LaLuO₃ and a bismuth borate.", "electronic_dielectric_constant": 5.42, "static_dielectric_constant": 28.2, "mean_born_charges_e": {"O": -2.63, "Ti": 5.18, "Zr": 5.61}}, "notes_on_the_results": {"remarks": ["One melt gave no relaxation. The relaxation stalled."]}, "run_times": ["r²SCAN+rVV10 relaxation, perturbation theory with a field and Allen–Feldman sums in our DFT code (99 atoms): 517 s on 16 vCPUs (AMD EPYC)."]}